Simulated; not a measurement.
{"formula": "NaSr3Y(PO4)3F", "space_group": "P-3", "property": "effective masses", "method": {"name": "r²SCAN without spin–orbit coupling or phonons, as the bare bands' conductivity masses, averaged over each edge's carriers at 300 K", "program": "The DFT code and BoltzTraP2 26.3.1", "known_error": "We have no test on bands as narrow as its holes', whose masses depend strongly on the functional, and whose real carriers often hop as small polarons, while in our tests the electrons' masses of 12 semiconductors were 8% off HSE06's."}, "notes": ["A carrier's mass is the harmonic mean over directions.", "The distance to the next band is the least at one k-point, among the states within 0.1 eV of the edge.", "Coordinates of k are in the reciprocal axes of the conventional cell.", "The remaining notes are on the crystal's structure and ground state.", "The gap in r²SCAN is typically 20 to 30% too narrow, by our tests."], "caution": "Some of these results are doubtful; see the notes after them.", "structure": {"cell": {"a": 9.524, "c": 7.118}, "sites": [["Na", "2d", "1/3", "2/3", 0.0241], ["Sr", "6g", 0.0218, 0.2595, 0.2397], ["Y", "2d", "1/3", "2/3", 0.5241], ["P", "6g", 0.031, 0.407, 0.7386], ["O", "6g", 0.0438, 0.3035, 0.8953], ["O", "6g", 0.1075, 0.3803, 0.5595], ["O", "6g", 0.1332, 0.5907, 0.7766], ["O", "6g", 0.1489, 0.6446, 0.2873], ["F", "2c", 0, 0, 0.2888]], "relaxed_in": "r²SCAN", "starting_structure": "a calculated one from the Materials Cloud three-dimensional crystals database, as copied in the data set Massive Atomic Diversity"}, "values": {"electron_mass_mₑ": 0.52, "electron_masses_by_direction_mₑ": {"in the ab plane": 0.53, "along c": 0.5}, "electron_density_of_states_mass_mₑ": 0.51, "effective_density_of_conduction_states_at_300_K_per_cm3": 9.2e+18, "conduction_bottom_at": "Γ", "distance_to_the_next_conduction_band_eV": 0.99, "hole_mass_mₑ": 12, "hole_masses_by_direction_mₑ": {"in the ab plane": 13, "along c": 9.1}, "hole_density_of_states_mass_mₑ": 17, "effective_density_of_valence_states_at_300_K_per_cm3": 1.7e+21, "valence_top_at": "near k = (0.64, −0.33, 0.19)", "distance_to_the_next_valence_band_eV": 0.0}, "ground_state": {"method": "r²SCAN", "program": "dft", "energy_above_hull_meV_per_atom": 0, "magnetic_order": "none"}, "notes_on_the_results": {"notes": ["Two bands meet at the valence top, to within 5 meV.", "A check of the slopes at some points suggests that the interpolation makes the holes about 8% too heavy."]}, "run_times": {"this_property": ["r²SCAN single point with band energies, 5 runs (42 atoms, 24 k-points): from 14 s (bands at 20 k-points) to 2.2 min (bands at 320 k-points) on 16 vCPUs (AMD EPYC), summing to 5.6 min.", "r²SCAN single point with band energies (42 atoms, 24 k-points, bands at 1 k-point): 28 s on 4 vCPUs (AMD EPYC).", "BoltzTraP2, band interpolation and Boltzmann transport (42 atoms, 13 bands, 366 irreducible k-points): 5 s on 4 vCPUs (AMD EPYC).", "Together these used 92 vCPU-minutes."]}}